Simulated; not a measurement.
{"formula": "C2H6MgO6", "space_group": "Pbca", "property": "effective masses", "method": {"name": "r²SCAN+rVV10 without spin–orbit coupling or phonons, as the bare bands' conductivity masses, averaged over each edge's carriers at 300 K", "program": "The DFT code and BoltzTraP2 26.3.1"}, "notes": ["The layers lie in the bc plane.", "A carrier's mass is the harmonic mean over directions.", "The distance to the next band is the least at one k-point, among the states within 0.1 eV of the edge.", "The remaining notes are on the crystal's structure and ground state.", "The gap in r²SCAN+rVV10 is typically 20 to 30% too narrow, by our tests."], "caution": "Some of these results are doubtful; see the notes after them.", "values": {"electron_mass_mₑ": 4.5, "electron_masses_by_direction_mₑ": {"along a": 3.4, "along b": 4.2, "along c": 7.8}, "electron_mass_within_layers_mₑ": 5.4, "electron_density_of_states_mass_mₑ": 5.1, "effective_density_of_conduction_states_at_300_K_per_cm3": 2.9e+20, "conduction_bottom_at": "Γ", "distance_to_the_next_conduction_band_eV": 0.0, "hole_mass_mₑ": 5.6, "hole_masses_by_direction_mₑ": {"along b": 2.5, "along c": 11, "along a": 24}, "hole_mass_within_layers_mₑ": 4.0, "hole_density_of_states_mass_mₑ": 9.8, "effective_density_of_valence_states_at_300_K_per_cm3": 7.7e+20, "valence_top_at": "Γ", "distance_to_the_next_valence_band_eV": 0.0}, "structure": {"cell": {"a": 7.104, "b": 8.652, "c": 8.446}, "sites": [["Mg", "4a", 0, 0, 0], ["H", "8c", 0.0829, 0.1703, 0.314], ["H", "8c", 0.1409, 0.0054, 0.6218], ["H", "8c", 0.1506, 0.6179, 0.9834], ["C", "8c", 0.0206, 0.2414, 0.7358], ["O", "8c", 0.0191, 0.1032, 0.7826], ["O", "8c", 0.0429, 0.7167, 0.3963], ["O", "8c", 0.2158, 0.5297, 0.032]], "relaxed_in": "r²SCAN+rVV10", "starting_structure": "a calculated one from the Materials Project"}, "ground_state": {"method": "r²SCAN+rVV10", "program": "dft", "energy_above_hull_meV_per_atom": 76, "magnetic_order": "none"}, "notes_on_the_results": {"on_the_method": {"known_error": "We have no test on bands as narrow as its electrons' and holes', whose masses depend strongly on the functional, and whose real carriers often hop as small polarons."}}, "run_times": {"this_property": ["r²SCAN+rVV10 single point with band energies, 5 runs (60 atoms, 16 k-points): from 14 s (bands at 30 k-points) to 54 s (bands at 320 k-points) on 16 vCPUs (AMD EPYC), summing to 3.2 min.", "BoltzTraP2, band interpolation and Boltzmann transport (60 atoms, 20 bands, 324 irreducible k-points): 5 s on 4 vCPUs (Intel Xeon).", "Together these used 52 vCPU-minutes."]}}